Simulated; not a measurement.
{"property": "capture of carriers at a defect's level", "host": "Hf₀.₅Zr₀.₅O₂ in hafnia's polar orthorhombic form, with Hf and Zr in alternate (001) planes", "formula": "HfZrO4", "space_group": "Pc", "defect": "Ga on a site of Hf next to an interstitial H", "symbol": "Ga_Hf–H_i", "level": "(0/-1)", "method": "Every value is calculated by DFT, and not measured, in our plane-wave PAW DFT code. Each is under its method's name: the screened hybrid HSE06; DD-r²SCAN, which is r²SCAN with a share of 1/ε∞ = 0.205 of unscreened exact exchange; the middle-range hybrid HISS; or plain r²SCAN, whose gap is too narrow. The cell has 144 sites, on r²SCAN's lattice, with one mean-value k-point and smooth cutoffs centred on 510 eV (HSE06 and HISS) and 540 eV (DD-r²SCAN and r²SCAN). Each charge's start came from a search of many sites, shapes and spins in r²SCAN and HSE06, on an earlier build. HSE06 relaxed those starts. To find two states that a downhill path joins, one charge's structure is then given the other charge and relaxed. Each method relaxed both states at those spins, and followed each along the line through the minima, with closed shells kept unpolarised. Lower electronic states were searched for at both minima's structures, and not at the other points. The points take a looser SCF tolerance than the default, which moved a test's energy by under 0.2 meV. Where the carrier leaves its orbital on the defect, the difference of the two curves is extended as a straight line. Levels have Kumagai and Oba's correction (Phys. Rev. B 89, 195205), and count from that method's own band edges. The ions beyond the cell are added, as a second vibration that a point charge displaces, to the relaxation energies, Huang–Rhys factors, light, barriers and cross-sections. Cross-sections follow Alkauskas, Yan and Van de Walle (Phys. Rev. B 90, 075202), on each method's anharmonic curves. All take HSE06's electron–phonon coupling with the bands within 26 meV of the edge, uncorrected for the cell's charge, and a point charge's Sommerfeld factor at HSE06's harmonic mean mass. That analysis is by our own code. There is no spin–orbit coupling, dispersion term, vibrational entropy or narrowing of the gap by vibrations.", "lab_check": {"result": "This kind missed most of the marks that were set before it was compared with measurements. Only its levels passed. The figures are HSE06's, mostly for Si, Ge and GaN, and no gate oxide or silicon nitride was checked.", "levels": "Passed in HSE06 and DD-r²SCAN, and missed in the other two. 55 of 57 were found, and missed by 0.13 eV on average (10% of the gap), and by up to 0.67. DD-r²SCAN's missed by 0.13, HISS's by 0.18 and r²SCAN's by 0.28. Differences within a host missed by 0.14 eV, which is 90% of their mean size, though those over 0.2 eV had the right sign in 93% of pairs. The only three in oxides (Ga₂O₃ and ZnO) were all about 0.4 eV too shallow (34 to 71% of their depth). HSE06's gaps of GaN and AlN are 8% too narrow, and the other hybrids' 5 to 16% too wide. Oxides' gaps may be further off.", "relaxation_energies": "Missed. 20 were too large by 0.17 eV on average (53% of the measured mean), as an offset and not a factor, and the other hybrids' were larger still. In GaN about 0.07 eV of that comes from how the measured ones are defined. Changes within a host were good to 28%, and those over 0.1 eV had the right sign in 96% of pairs. Ten phonon energies were 37% too low, largely as they leave out the ions beyond the cell.", "light": "Missed. All 16 energies were too low, by 0.45 eV on average (17%; DD-r²SCAN's missed by 12% and HISS's by 11%) and by up to 1.3 in ZnO, though changes over 0.2 eV within a host all had the right sign. Ten widths in GaN were within 11% on average, but their order was unreliable.", "cross_sections": "Missed badly. 30 of 44 got a value. The 16 that release under three times their relaxation energy were off by a median factor of 10, and by up to 10⁵. The other 14 were off by a median factor of about 6,000, and by up to 10¹⁰ or more, nearly all too low, as were all 7 at attractive centres.", "barriers": "Missed. The cross-sections' own had a value for only 11, which missed by 0.02 eV on average, or as much as their size. Of the 16 classical barriers on the curves, 8 were under 0.1 eV, and the rest were 0.12 to 2.3 eV. So a high barrier or a small cross-section here doesn't show that the real capture is slow."}, "known_error": "A random sample, of 69 levels of 25 defects, was repeated in HSE06 in a cell about twice as large, at one k-point. In gaps over 2 eV the levels moved by 0.3% of the gap on average, the relaxation energies by 1.5% of their mean and the barriers by 5% of theirs. In narrower gaps those were 1.3%, 7% and 27%, the last mostly in a few cases. Cross-sections typically moved under twofold, but at worst by over 10⁵ (in Ge). By the later, fuller set of those repeats, about one in nine distances between the minima, and one in seven Huang–Rhys factors, moved by 10% or more. Searching 26 crossings in all coordinates changed their barriers by about 20% of their mean, and lowered 5 by over 0.1 eV. In a small cell, VASP's HSE06 repeated 172 sums of the two relaxation energies to 0.3% of their mean in the wider gaps, and to 0.5% in the narrower. In one more it ended in another electronic state, and was 55% higher. A barrier that rests on an extended curve is rough. Searching 61 defects again, with three times the random moves, found a lower state at 7 of their 183 stable charges (4%).", "definitions": "Q is the mass-weighted distance along the straight line from the higher charge's minimum (x = 0) to the lower's (x = 1). A charge's relaxation energy is its energy at the other's structure above its own minimum. Its phonon energy is from the cell's curvature along Q about that minimum, and its Huang–Rhys factor counts the phonons in its relaxation. A barrier on the curves is the least classical energy at which the two states meet, with the carrier at its band's edge. Tunnelling or a crossing off the line can make a real activation energy far lower, and a repulsive centre's field adds to it. Marcus's is (released − λ)²/4λ, for the mean relaxation energy λ, where the two are within twofold. A capture is inverted if it releases more than the final charge's relaxation energy. Light's energies are vertical ones, between the level and that band's edge. They're given where they lie in the gap and both charges keep the carrier on the defect, and don't show that it glows. A width is at half height, for a Gaussian. It takes one vibration along the line for all those in the cell, and so is narrower than they would give wherever soft and stiff ones both take part. A cross-section is for direct capture by many phonons alone, into one final structure, and is the coefficient over √(3kT/m), with the density-of-states mass. It leaves out capture through excited or hydrogen-like states, other vibrations, Auger capture and light, so a real one can be far larger. The carrier is taken to be in its band, though many oxides trap holes by themselves. A host's atom between the sites, with an empty site beside it, has sometimes just swung aside by about 1 Å, with its bonds whole. A small v is a vacancy.", "notes_with_values_in_HSE06_unless_they_name_another_method": ["In this host HSE06 traps a hole with no defect, about 0.35 eV from its band's edge. So a defect binds one only by as much as its level is deeper than that.", "Some of these results are doubtful; see the notes after them."], "band_gap_eV": {"HSE06": 5.62, "DD-r²SCAN": 6.33, "HISS": 6.49, "r²SCAN": 4.47}, "level_above_valence_band_eV": {"HSE06": 4.77, "DD-r²SCAN": 5.13, "HISS": 5.47, "r²SCAN": 3.92}, "distance_between_the_minima_u½Å": {"HSE06": 3.3, "DD-r²SCAN": 3.48, "HISS": 3.56, "r²SCAN": 3.05}, "longest_move_of_an_atom_Å": {"HSE06": 0.59, "DD-r²SCAN": 0.64, "HISS": 0.62, "r²SCAN": 0.59}, "part_of_each_relaxation_energy_from_ions_beyond_the_cell_eV": 0.29, "states": [{"charge": 0, "net_spin_μB": 0, "structure_in_HSE06": "One H lies between the sites, with 1 O at 0.97 Å. One Ga lies 0.56 Å from a 7-fold site of Hf, with 5 O at 1.85 to 2.38 Å and 1 H at 2.24 Å. Those two atoms are 2.24 Å apart.", "relaxation_energy_eV": {"HSE06": 1.61, "DD-r²SCAN": 1.71, "HISS": 1.76, "r²SCAN": 1.53}, "phonon_energy_meV": {"HSE06": 40, "DD-r²SCAN": 40, "HISS": 40, "r²SCAN": 41}, "Huang_Rhys_factor": {"HSE06": 37.0, "DD-r²SCAN": 39.0, "HISS": 40.0, "r²SCAN": 34.0}}, {"charge": -1, "net_spin_μB": 1, "structure_in_HSE06": "One H lies between the sites, with 1 O at 1.02 Å. One Ga lies 0.55 Å from a 7-fold site of Hf, with 3 O at 1.87 to 1.99 Å and 1 H at 1.90 Å. Those two atoms are 1.90 Å apart.", "relaxation_is_a_rough_one_from_an_extended_curve_in": "HSE06, DD-r²SCAN, HISS and r²SCAN", "relaxation_energy_eV": {"HSE06": 1.27, "DD-r²SCAN": 1.41, "HISS": 1.51, "r²SCAN": 1.25}, "phonon_energy_meV": {"HSE06": 35, "DD-r²SCAN": 36, "HISS": 36, "r²SCAN": 36}, "Huang_Rhys_factor": {"HSE06": 32.0, "DD-r²SCAN": 35.0, "HISS": 38.0, "r²SCAN": 30.0}}], "electron_capture": {"reaction": "Ga_Hf–H_i(0) + e⁻ → Ga_Hf–H_i(-1)", "centre": "neutral", "energy_released_eV": {"HSE06": 0.85, "DD-r²SCAN": 1.2, "HISS": 1.03, "r²SCAN": 0.54}, "barrier_rests_on_an_extended_curve_in": "HSE06, DD-r²SCAN and r²SCAN", "barrier_on_the_curves_eV": {"HSE06": 0.06, "DD-r²SCAN": 0.02, "HISS": 0.07}, "Marcus's_barrier_eV": {"HSE06": 0.06, "DD-r²SCAN": 0.02, "HISS": 0.06, "r²SCAN": 0.13}, "absorbed_light_that_frees_the_carrier_eV": {"HSE06": 2.46, "DD-r²SCAN": 2.9, "HISS": 2.79, "r²SCAN": 2.07}, "direct_multiphonon_cross_section_at_300_K_cm²": {"HSE06": 7.3e-16, "DD-r²SCAN": 3.7e-15, "HISS": 5.4e-16, "r²SCAN": 3.6e-17}, "its_range_among_the_hybrids_in_decades": 0.8, "in_HSE06": {"coupling_eV_per_u½Å": 0.012, "coupling_taken_at": "Ga_Hf–H_i(-1)", "Sommerfeld_factor_at_300_K": 1.0, "coefficient_at_300_K_cm³_per_s": 6.4e-09, "cross_section_cm²": {"150 K": 6.9e-16, "450 K": 8e-16}, "its_activation_energy_near_300_K_eV": 0.01}}, "hole_capture": {"reaction": "Ga_Hf–H_i(-1) + h⁺ → Ga_Hf–H_i(0)", "centre": "attractive", "energy_released_eV": {"HSE06": 4.77, "DD-r²SCAN": 5.13, "HISS": 5.47, "r²SCAN": 3.92}, "barrier_on_the_curves_eV": {"HSE06": "over 2.5", "DD-r²SCAN": "over 2.5", "HISS": "over 2.5"}, "Marcus's_barrier_eV": {"HSE06": 1.92, "DD-r²SCAN": 2.05, "HISS": 2.25, "r²SCAN": 1.16}, "emitted_light_eV": {"HSE06": 3.16, "DD-r²SCAN": 3.43, "HISS": 3.7, "r²SCAN": 2.39}, "its_width_at_0_K_eV": {"HSE06": 0.56, "DD-r²SCAN": 0.57, "HISS": 0.57, "r²SCAN": 0.57}, "doubts_on_the_cross_section": "The coupling along the line is very weak, as it is where symmetry forbids it, so other vibrations, or a band just past the edge, may carry the capture. An attractive centre often captures much faster through its hydrogen-like states.", "direct_multiphonon_cross_section_at_300_K_cm²": {"HSE06": "under 1e-24", "DD-r²SCAN": "under 1e-24", "HISS": "under 1e-24", "r²SCAN": "under 1e-24"}, "in_HSE06": {"coupling_eV_per_u½Å": 0.0033, "coupling_taken_at": "Ga_Hf–H_i(-1)", "Sommerfeld_factor_at_300_K": 9.0}}, "agreement_between_methods": {"the_level_lies": {"in the gap's upper half": "HSE06, DD-r²SCAN, HISS and r²SCAN"}, "the_lower_barrier_on_the_curves_is": {"the electron's": "HSE06, DD-r²SCAN, HISS and r²SCAN"}, "the_electron's_capture_is": {"not inverted": "HSE06, DD-r²SCAN, HISS and r²SCAN"}, "the_hole's_capture_is": {"inverted": "HSE06, DD-r²SCAN, HISS and r²SCAN"}, "range_of_λ_among_the_hybrids_as_percent_of_its_mean": 13}, "atoms_in_HSE06": {"orbital_that_takes_the_carrier": "By Löwdin's projections at x = 0.4 and one k-point, which can make like atoms differ, it has 43% on Ga1 (mostly s), and 4% on the half of the atoms that is furthest from the defect.", "bonds_and_near_distances_that_change_most_Å_from_0_to_-1": ["O6–Ga1 2.018 → 2.469", "H1–Ga1 2.242 → 1.904", "Hf1–H1 2.333 → 2.556", "Zr4–O5 2.360 → 2.209", "O6–Hf2 2.099 → 1.985", "Zr2–O6 2.144 → 2.031"], "columns": "atom | place at x = 0, in Å from the defect's middle | move to x = 1, in Å | moments at x = 0 and 1, in μB | Bader charges likewise", "nearest_atoms": ["Ga1 | -0.34 0.99 0.40 | -0.20 -0.08 -0.02 | 0.00 0.39 | 1.99 1.52", "H1 | 0.34 -0.99 -0.40 | 0.03 0.55 -0.21 | 0.00 0.09 | 0.59 0.46", "O1 | 0.81 -1.02 -1.25 | 0.09 0.04 -0.04 | 0.00 0.09 | -1.33 -1.31", "O2 | 1.00 -0.78 1.27 | 0.05 -0.10 0.12 | 0.00 0.03 | -1.38 -1.36", "O3 | -1.20 2.26 -0.62 | 0.00 0.09 0.01 | 0.00 0.06 | -1.35 -1.35", "O4 | 0.25 1.61 2.05 | -0.01 -0.02 -0.07 | 0.00 0.03 | -1.36 -1.36", "O5 | -1.58 -0.32 1.17 | -0.15 -0.06 0.14 | 0.00 0.06 | -1.36 -1.37", "O6 | 1.35 1.51 -0.58 | 0.16 0.14 -0.21 | 0.00 0.04 | -1.36 -1.34", "Hf1 | 2.45 -1.85 0.08 | -0.04 0.04 0.00 | 0.00 0.02 | 2.77 2.77", "O7 | -1.16 -2.83 -0.71 | 0.00 0.00 0.01 | 0.00 0.00 | -1.38 -1.38", "Zr1 | -0.70 -1.81 -2.57 | 0.02 0.01 0.04 | 0.00 0.02 | 2.74 2.74", "O8 | -1.98 -0.57 -1.38 | -0.02 -0.01 0.03 | 0.00 0.02 | -1.34 -1.35", "Zr2 | 1.99 0.61 -2.42 | 0.04 0.01 -0.05 | 0.00 0.02 | 2.75 2.74", "Zr3 | -0.59 -1.74 2.51 | 0.00 -0.02 0.03 | 0.00 0.01 | 2.74 2.74", "Hf2 | 2.34 3.25 0.05 | 0.01 0.00 -0.02 | 0.00 0.01 | 2.78 2.76", "Zr4 | -3.24 0.60 2.57 | -0.01 -0.03 0.01 | 0.00 0.01 | 2.74 2.73"]}, "curves_in_HSE06": {"columns": "x | Q in u½Å | the cell's energy in eV above its own minimum, of Ga_Hf–H_i(0) | of Ga_Hf–H_i(-1). Brackets mark a point that the curve leaves out, as one charge's electrons are changing their state there or before it, and a dash one that wasn't obtained.", "points": ["-0.89 | -2.92 | 2.643 | (3.461)", "-0.69 | -2.27 | 1.436 | (2.267)", "-0.48 | -1.60 | 0.636 | (1.479)", "-0.29 | -0.95 | 0.203 | (1.055)", "0.00 | 0.00 | 0.000 | (0.848)", "0.20 | 0.66 | 0.072 | 0.696", "0.40 | 1.32 | 0.256 | 0.453", "0.60 | 1.98 | 0.525 | 0.225", "0.80 | 2.64 | 0.876 | 0.061", "1.00 | 3.30 | 1.319 | 0.000", "1.31 | 4.32 | 2.205 | 0.159", "1.60 | 5.27 | 3.238 | 0.592", "1.93 | 6.37 | 4.588 | 1.367", "2.32 | 7.66 | 6.273 | 2.557"]}, "host_crystal": {"primitive_cell_Å": ["0.0000 5.0511 0.0000", "-0.0077 0.0000 5.0781", "5.2654 0.0000 -0.0080"], "supercell_matrix": [[-2, 1, -1], [1, -2, -1], [-1, -2, 1]], "nearest_image_Å": 12.5, "means_over_directions_in_r²SCAN": {"optical_permittivity": 4.88, "static_permittivity": 23.6, "mean_longitudinal_optical_phonon_meV": 83}, "masses_of_one_band_and_valley_in_HSE06": {"electron": {"density_of_states": 1.8, "harmonic_mean": 1.8}, "hole": {"density_of_states": 2.5, "harmonic_mean": 1.7}}}, "notes_on_the_results": {"notes_with_values_in_HSE06_unless_they_name_another_method": ["This Ga_Hf–H_i(0) lies 0.45 eV above the lowest that was found at that charge, and so is metastable. The level between the two charges' lowest states is at 5.22 eV from the valence band's edge.", "Ga_Hf–H_i(-1) is never the lowest charge (a negative U), by at least 0.90 eV: 0 and -2 are equal at 4.31 eV from the valence band's edge.", "In DD-r²SCAN and HISS an atom moves by over 0.6 Å, so one straight vibration describes the change only roughly."]}, "run_times": ["HSE06 relaxation and search for lower electronic states in our DFT code, 4 runs (145 atoms): 28 to 63 s each on one H100.", "HSE06 in our DFT code: both charges' relaxations, the points of both curves, and the searches for lower electronic states (145 atoms): 253 s on one H100.", "HSE06 relaxation of the perfect supercell, and band edges in the primitive cell, in our DFT code (144 atoms): 24 s on one H200.", "HSE06 electron–phonon couplings with the band edges in our DFT code (145 atoms): 98 s on one H100.", "DD-r²SCAN in our DFT code: both charges' relaxations, the points of both curves, and the searches for lower electronic states (145 atoms): 302 s on one H100.", "DD-r²SCAN relaxation of the perfect supercell, and band edges in the primitive cell, in our DFT code (144 atoms): 24 s on one H200.", "HISS in our DFT code: both charges' relaxations, the points of both curves, and the searches for lower electronic states (145 atoms): 325 s on one H100.", "HISS relaxation of the perfect supercell, and band edges in the primitive cell, in our DFT code (144 atoms): 34 s on one H200.", "r²SCAN in our DFT code: both charges' relaxations, the points of both curves, and the searches for lower electronic states (145 atoms): 1,284 s on 32 vCPUs (Intel Xeon 6975P-C).", "r²SCAN relaxation of the perfect supercell, and band edges in the primitive cell, in our DFT code (144 atoms): 17 s on 32 vCPUs (AMD EPYC)."]}